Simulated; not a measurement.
{"formula": "Mg5CuAg2", "space_group": "Pbam", "property": "plasma frequency and Fermi velocity", "method": {"name": "r²SCAN", "program": "The DFT code and BoltzTraP2 26.3.1", "known_error": "In our tests on 28 metals, its plasma frequencies missed the measured ones by 13% in the median and were mostly too high, most of all in the magnets Fe and FeSn, at 1.7 and 2.6 times the measured."}, "notes": ["BoltzTraP2 interpolated the bands from 2184 irreducible k-points. The sums over the Fermi surface are at 300 K, without spin–orbit coupling. The plasma frequency is Drude's, unscreened. All electrons are taken to have one mean free path λ, which isn't calculated. Correlations that make electrons heavier are left out."], "values": {"plasma_frequency_eV": 6.65, "rms_fermi_velocity_1e5_m_per_s": 10.3, "resistivity_times_mean_free_path_1e-16_ohm_m2": 12.1, "lowest_plasma_frequency_eV": 6.16, "highest_plasma_frequency_eV": 6.91, "resistivity_times_mean_free_path_along_best_axis_1e-16_ohm_m2": 11.5, "resistivity_times_mean_free_path_along_worst_axis_1e-16_ohm_m2": 13.5}, "structure": {"cell": {"a": 5.781, "b": 11.173, "c": 4.528}, "sites": [["Mg", "2a", 0, 0, 0], ["Mg", "4g", 0.1166, 0.2687, 0], ["Mg", "4h", 0.1623, 0.6089, 0.5], ["Cu", "2c", 0, 0.5, 0], ["Ag", "4h", 0.1529, 0.8693, 0.5]], "relaxed_in": "r²SCAN", "starting_structure": "a calculated one from the Alexandria database"}, "ground_state": {"method": "r²SCAN", "program": "dft", "energy_above_hull_meV_per_atom": 36, "magnetic_order": "none"}, "notes_on_the_results": {"notes": ["The plasma frequency is 6.91 eV along c, 6.86 along b and 6.16 along a, with a root mean square of 6.65. On their own k-mesh, these sums have 0.29 states per eV and atom at the Fermi level.", "The resistivity times λ is 11.5 × 10⁻¹⁶ Ω m² along c, 11.5 along b and 13.5 along a, with a harmonic mean of 12.1."]}, "run_times": {"this_property": ["r²SCAN single point with band energies, 11 runs (16 atoms, 168 k-points): from 11 s (bands at 336 k-points) to 85 s (bands at 320 k-points) on 16 vCPUs, summing to 7.1 min.", "BoltzTraP2, band interpolation and Boltzmann transport, 5 runs (16 atoms, 8 bands): from 9 s (56 irreducible k-points) to 35 s (2,184 irreducible k-points) on 4 vCPUs (Intel Xeon), summing to 87 s.", "Together these used 2.0 vCPU-hours."]}}